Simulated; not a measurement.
{"formula": "La2Rh", "space_group": "Pnma", "property": "optical response and colour of a metal", "method": {"name": "r²SCAN", "program": "dft", "known_error": "In our tests on 21 metals, its reflectance near 633 nm missed the measured one by 4 percentage points in the median, but by 19 to 28 in copper, TiN and AuAl₂, and in an earlier test by 38 in VN."}, "notes": ["The spectrum is that of independent particles, without local fields or spin–orbit coupling. The free electrons' damping isn't calculated, but taken as 0.1 eV. The transitions between bands are smeared by 0.1 eV, and their lifetimes, which would smooth peaks and dips, are left out.", "A reflectance is a flat surface's at normal incidence, and the colour is that of its mirror reflection in daylight. They and ε are means over polarisations. The film is free-standing and has that mean ε, and the sunlight is AM1.5G. The sphere is far smaller than the wavelength, and a value for a range is a mean over photon energy.", "r²SCAN misplaces the f levels of La, so the transitions from or to them are unreliable.", "The lowest plasmon is taken as the first energy at which ε₁ rises through zero with an ε₂ under 2, or under 5 if that zero is sharp. The strongest peak of energy loss can lie far higher. Over 8 eV ε₁ often grazes zero, so the plasmon can be many eV wide, and another zero could have counted. Its energy hasn't been tested against measurement."], "structure": {"cell": {"a": 7.273, "b": 5.415, "c": 8.667}, "sites": [["La", "4c", 0.0124, 0.25, 0.162], ["La", "4c", 0.1269, 0.25, 0.6075], ["Rh", "4c", 0.2518, 0.25, 0.9463]], "relaxed_in": "r²SCAN", "starting_structure": "a calculated one from the Alexandria database"}, "values": {"unscreened_plasma_energy_of_free_electrons_eV": 2.83, "least_unscreened_plasma_energy_over_polarisations_eV": 2.69, "polarisation_of_plasmon_and_onset": "along b", "lowest_plasmon_eV": 10.21, "interband_onset_eV": null, "reflectance_percent": {"450 nm": 49, "550 nm": 51, "633 nm": 52, "650 nm": 51}, "permittivity_at_633_nm": {"ε1": 3.1, "ε2": 21}, "interband_ε2": {"0.5 eV": 63, "0.75 eV": 39, "1 eV": 32, "1.25 eV": 25, "1.5 eV": 21, "2 eV": 20, "3 eV": 15, "5 eV": 7.4}, "colour_CIELAB": {"L*": 77, "a*": 0, "b*": 2, "C*": 2}, "sunlight_absorbed_by_an_opaque_piece_percent": 46, "daylight_through_a_10_nm_film_percent": 24, "width_of_hyperbolic_range_eV": 0.0, "absorption_of_a_small_sphere_in_water_um2_per_um3": {"400 to 700 nm": 15, "700 to 1350 nm": 6.0}, "mean_interband_ε2_from_800_to_2500_nm": 34}, "ground_state": {"method": "r²SCAN", "program": "dft", "energy_above_hull_meV_per_atom": 4, "magnetic_order": "none"}, "notes_on_the_results": {"notes": ["The free electrons' plasma energy is 2.83 eV (2.7 along a, 3.1 along b and 2.7 along c). The plasmon is given for light polarised along b, where the crystal conducts best. That polarisation's ε₁ first rises through zero at 1.30 eV, but with an ε₂ of 17 that is too damped to count as a plasmon. The lowest zero that is sharp, or has little loss, is the plasmon at 10.21 eV.", "For light polarised along b, the ε₂ of the transitions between bands is already over 1 at 0.3 eV, the lowest energy that is looked at, so no onset is given. A clear window, in which it stays under 1 just above the plasmon, is looked for only where the plasmon lies under 5 eV.", "At 633 nm, by axis, ε is −0.03 + 24i along a, 4.0 + 15i along b and 5.2 + 23i along c. Depending on the polarisation, it reflects 57% along a, 46% along b and 53% along c, a contrast of 11 points.", "The absorption of a small sphere of it in water has no strong, clear peak between 0.5 and 5 eV, but rises to 72 μm² per μm³ by 5 eV. The sphere's plasmon needs ε₁ near −3.5 and a small ε₂.", "From 0.79 eV to 1.64 eV, ε₁ is negative for one polarisation and positive for another, and that is the widest of several such stretches. But to count as hyperbolic it has to be larger in size than ε₂ in both, and no such range is 0.05 eV wide. Within that stretch it comes nearest at 1.37 eV, where ε is −3.1 + 28i along a, 1.8 + 16i along b and 1.8 + 23i along c."]}, "run_times": {"this_property": ["r²SCAN single point with independent-particle optics (12 atoms, 200 k-points, 100-point k-mesh for the optics, 289 bands, k·p interpolation between the k-points): 7.0 min on 4 vCPUs (Intel Xeon)."]}}